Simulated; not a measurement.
{"formula": "Sr3Si5", "space_group": "Cmcm", "property": "electric field gradients and quadrupole couplings", "method": {"name": "r²SCAN", "program": "dft", "known_error": "In our tests on 74 crystals, 83 quadrupole couplings of various elements lay typically 10% from the measured ones, and within 25% four times in five, though small ones can be far off."}, "notes": ["The gradients are for atoms at rest. Vzz is the tensor's principal value of largest size. A coupling is the size of eQVzz/h, for the isotope's tabulated quadrupole moment Q (Stone, IAEA, INDC(NDS)-0833, 2021). A site's number counts its element's sites in the structure's order."], "caution": "Some of these results are doubtful; see the notes after them.", "values": {"sites": {"Sr1": {"Vzz_1e21_V_per_m2": -1.8, "asymmetry": 0.22, "Vzz_axis": "along c (towards a neighbouring Si)", "isotope": "87Sr", "quadrupole_coupling_size_MHz": 13.3, "highest_NQR_line_MHz": 2.21}, "Sr2": {"Vzz_1e21_V_per_m2": 1.38, "asymmetry": 0.14, "Vzz_axis": "towards a neighbouring Si", "isotope": "87Sr", "quadrupole_coupling_size_MHz": 10.1, "highest_NQR_line_MHz": 1.69}, "Si1": {"Vzz_1e21_V_per_m2": 1.35, "asymmetry": 0.92}, "Si2": {"Vzz_1e21_V_per_m2": -3.36, "asymmetry": 0.45}, "Si3": {"Vzz_1e21_V_per_m2": -1.91, "asymmetry": 0.1}}}, "structure": {"cell": {"a": 9.827, "b": 8.107, "c": 9.845}, "sites": [["Sr", "4c", 0, 0.1653, 0.25], ["Sr", "8e", 0.292, 0, 0], ["Si", "4c", 0, 0.5802, 0.25], ["Si", "8f", 0, 0.1982, 0.5735], ["Si", "8g", 0.1776, 0.7906, 0.25]], "relaxed_in": "r²SCAN", "starting_structure": "a guess, made by putting other elements into another crystal's structure, and relaxing or resizing it with learned potentials"}, "ground_state": {"method": "r²SCAN", "program": "dft", "energy_above_hull_meV_per_atom": 32, "magnetic_order": "none"}, "notes_on_the_results": {"notes": ["At Si1, Si2 and Si3, a coarser mesh of k-points may change the gradient by up to a quarter, or by 0.04 × 10²¹ V/m² where it is small.", "Where the asymmetry is near 1, Vzz's sign and axis say little.", "The remaining notes are on the crystal's structure and ground state.", "Another structure of this formula, one built by analogy with a form of Yb₃Si₅, in space group P-62m, lies 20 meV per atom below the crystal."]}, "run_times": {"this_property": ["r²SCAN single point with electric field gradients, 2 runs (16 atoms): 7 s (216 k-points) and 9 s (500 k-points) on 16 vCPUs (AMD EPYC)."]}}